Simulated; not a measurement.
{"formula": "YAlTeO6", "space_group": "P-31c", "property": "point defect", "of": {"defect": "Te on Al's site"}, "method": {"name": "r²SCAN supercell at one k-point, searched from several starting structures in PBEsol, corrected for its size, and set against HSE06's band edges", "program": "VASP 6.6.1, with our DFT code for the band edges and the permittivity, and pydefect 0.10.1 for the correction"}, "notes": ["Charges from +3 to +1 were calculated, in a supercell of 72 atoms whose images lie 9.8 Å apart. There, at one mean-value k-point, away from Γ, VASP relaxed ten defect structures with PBEsol, and then, with r²SCAN, the best at each charge that the defect held. A relaxation stops, often at its first step in the second functional, once it is predicted to gain under 4 meV more in the first or 8 meV in the second, and that gain is counted. One that runs out of steps may have up to 50 meV left. The size correction (after Kumagai and Oba) uses a static permittivity of 11.0 to 12.0 by axis.", "The remaining notes are on the crystal's structure and ground state.", "The gap in r²SCAN is typically 20 to 30% too narrow, by our tests."], "caution": "Some of these results are doubtful; see the notes after them.", "values": {"host_band_gap_eV": 5.64, "stable_charges": [3, 1], "further_charges_may_be_stable": true, "transition_levels": [{"charges": "+3/+1", "above_valence_band_eV": 2.74, "below_conduction_band_eV": 2.9}], "formation_energy_with_fermi_level_at_valence_band_top_eV": {"+3": -5.7, "+2": -2.78, "+1": -0.23}, "formation_energy_with_fermi_level_in_mid_gap_eV": 2.59, "growth_for_these_energies": {"favours_the_defect": "most", "chemical_potentials_from_elements_at_0_K_eV": {"Te": -1.1, "Al": -6.96}, "in_equilibrium_with": ["O₂ gas at 1000 K and 1 bar", "solid Y₂Te₄O₁₁ from the Materials Project"]}, "opposite_growth": {"chemical_potentials_from_elements_at_0_K_eV": {"Te": -1.73, "Al": -6.62}, "in_equilibrium_with": ["O₂ gas at 1000 K and 1 bar", "solid Al₂O₃ from the Materials Project", "solid Y₃Al₅O₁₂ from the Materials Project"], "adds_to_formation_energy_eV": 0.97}, "capture_of_a_carrier": {"charge_before": 2, "captures": "hole", "zero_phonon_line_eV": 2.92, "relaxation_energy_eV": 1.65, "mean_phonon_energy_meV": 71, "huang_rhys_factor": 23.3, "classical_barrier_to_nonradiative_capture_eV": 0.24, "emission_peak_if_radiative_eV": 1.27, "emission_width_at_300_K_eV": 0.86}}, "structure": {"cell": {"a": 5.017, "c": 9.79}, "sites": [["Y", "2b", 0, 0, 0], ["Al", "2c", "1/3", "2/3", 0.25], ["Te", "2d", "2/3", "1/3", 0.25], ["O", "12i", 0.002, 0.3666, 0.1421]], "relaxed_in": "r²SCAN", "starting_structure": "a calculated one from the Alexandria database"}, "ground_state": {"method": "r²SCAN", "program": "our DFT code", "energy_above_hull_meV_per_atom": 0, "magnetic_order": "none"}, "notes_on_the_results": {"notes": ["Aligned by the mean electrostatic potential, HSE06's valence-band top lies 0.85 eV below r²SCAN's, and its conduction-band bottom 0.34 eV above r²SCAN's, whose gap is 4.44 eV with the supercell's settings. These values leave out spin–orbit coupling, which hardly changes the ground state's gap. Unless it is said below, a deep level stays put while those edges move, so its depth changes by that edge's shift.", "The level (+3/+1) takes more than one electron at once (negative U), and there the charge +2 lies 0.18 eV higher. It isn't known whether the defect can turn negative.", "At a charge of +3, it has 6 O at 1.92 Å, where Al had 6 O at 1.91 Å. At a charge of +1, it has 6 O at 2.04 to 2.21 Å, where Al had 6 O at 1.91 Å.", "At a charge of +2 the defect can capture a hole from the valence-band top, which frees 2.92 eV. The atoms then move, by 1.6 amu^½ Å in mass-weighted distance, and give 1.65 eV to phonons, so the emission peaks at 1.27 eV. Of that relaxation, 0.47 eV is the correction for the cell's size, mostly for the ions' polarisation beyond it. The motion and its forces are only those within the cell. By the forces that set off that motion, the phonons' mean energy is 71 meV, and so the Huang–Rhys factor is 23. That makes the band 0.80 eV wide at half its height in the cold, and 0.86 eV at 300 K. The two states' parabolas cross 0.24 eV up, which is the classical barrier to capture without light. Any error in HSE06's gap passes into these energies. This capture is at the level (+3/+2), 2.92 eV above the valence-band top and 2.72 eV below the conduction-band bottom. That isn't among the levels above, since the state at a charge of +2 misses being stable by 0.18 eV where it comes nearest. In that state, with one unpaired electron and 93% of the atoms' spin on one Te and six O, it has 6 O at 2.04 Å, where Al had 6 O at 1.91 Å. Stiff modes rule the phonons' mean energy, so the Huang–Rhys factor is a lower bound. The hole is taken from its band's edge, though by this method it first traps itself in this crystal, by 0.84 eV, which would lower the zero-phonon line by as much. In our tests in GaN, this method's emission peaks were 0.15 to 0.9 eV too low.", "These further numbers aren't settled. With a calculated band mass of 0.59 free-electron masses, a hydrogen-like model would bind the electron at a charge of 0 by roughly 0.06 eV.", "No charge more negative than +1 was calculated. The defect may rearrange again to take more carriers, so which of those are stable isn't known.", "These numbers aren't settled, and are only for information. With the Fermi level at the valence-band top, the formation energy came out at 5.35 eV or less at a charge of 0. A bound isn't a run's energy, but that of the next charge with a weakly bound carrier added.", "O₂ is taken as no richer than at 1000 K and 1 bar, and all else is at 0 K. With the Fermi level less than 1.90 eV above the valence-band top its energy is below zero, so it would form until it had pushed the Fermi level back.", "The size correction reaches 2.1 eV, so the energy at a charge of +3 is less sure. Only the nearest neighbours are listed, so longer bonds may be left out. HSE06 often makes so wide a gap too narrow, by a few tenths of an eV or, in the widest, by over 2 eV, so levels may lie further from one edge or both than is given, and one just inside the true gap may be missed. The edges' error also passes into the formation energies of charged states, and of those with a shallow or localised carrier."], "on_the_method": {"known_error": "This sort of defect wasn't checked systematically, but donors' levels deeper than 0.1 eV were 0.4 eV from measured ones on average, and anion vacancies' 0.6 eV; formation energies were 0.5 eV off for Schottky and Frenkel pairs, nearly all in halides, and a like calculation of neutral oxygen vacancies was 0.8 eV off."}}, "run_times": {"this_property": ["Our DFT code, r²SCAN single point (18 atoms, 48 k-points): 6 s on 4 vCPUs (Intel Xeon 6975P-C).", "Our DFT code, HSE06 single point with band energies (18 atoms, 32 k-points, bands at 1 k-point): 27 s on 16 vCPUs (AMD EPYC).", "Our DFT code, r²SCAN single point with band energies (18 atoms, 108 k-points, bands at 4 k-points): 12 s on 4 vCPUs (Intel Xeon 6975P-C).", "Our DFT code, r²SCAN DFPT Γ-point phonons, permittivity and Born charges with their ground state (18 atoms, 48 k-points, further k-points of its own for the field's response): 51 s on 4 vCPUs (AMD EPYC 9R45).", "pydefect, finite-size charge corrections, 15 runs: 2 s each on 4 vCPUs (Intel Xeon), summing to 30 s.", "Its runs, timed or not, include those on the perfect crystal, and any on an element, but not those behind its hull of competing phases."]}}